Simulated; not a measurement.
{"series": "The ions of Ir(MeCp)(C2H4)ₙ, in the gas", "what_changes": "the number of C2H4 ligands, n", "about": "These values are gathered from the members' own records, and the series may have further members that aren't given here. A pair of members is compared in the methods that have both. The methods disagree on it if two put it in opposite orders, each by more than any stated margin, and it's otherwise too close to tell if one is within that margin. Signs are counted likewise. A percentage is null where the mean size is within the margin. Agreement between methods doesn't show that they're right.", "quantities": [{"quantity": "the vertical ionisation energy, in eV", "methods_and_checks": ["Single points in PySCF, in a triple-zeta basis with diffuse functions (quadruple zeta for CCSD(T)), on ωB97X-D3(BJ) structures, with a shared spin–orbit shift and, unless the value is vertical, zero-point energy. A member may never have been made. The check that follows covers only the members that are marked as within it. On 24 measured vertical ionisation energies of transition metals' compounds (d⁰ and d¹⁰ halides and oxides, metallocenes and two carbonyls), ωB97M-V is off by a mean of 0.22 eV (2.3%), which passes the limit of 5% that was set beforehand, as do its trends."], "members": [{"member": "Ir(MeCp)", "note": "In r²SCAN-D4, Ir(MeCp)⁺ at the neutral's structure slid away from the electronic state that it started in.", "ωB97M-V": 6.32, "PBE0-D3(BJ)": 6.39, "r²SCAN-D4": 6.5, "B2GP-PLYP-D3(BJ)": 6.29, "CCSD(T)": 6.38}, {"member": "Ir(MeCp)(C2H4)", "ωB97M-V": 7.02, "PBE0-D3(BJ)": 6.94, "r²SCAN-D4": 6.87, "B2GP-PLYP-D3(BJ)": 7.04}, {"member": "Ir(MeCp)(C2H4)2", "ωB97M-V": 7.44, "PBE0-D3(BJ)": 7.33, "r²SCAN-D4": 7.28, "B2GP-PLYP-D3(BJ)": 7.41}], "agreement": {"margin": 0.05, "all methods": {"on_each_member's_sign": {"agree": 3, "disagree": 0}, "on_each_pair's_order": {"agree": 3, "disagree": 0}}, "PBE0-D3(BJ) against ωB97M-V": {"on_each_member's_sign": {"agree": 3, "disagree": 0}, "on_each_pair's_order": {"agree": 3, "disagree": 0}, "mean_difference": -0.04, "mean_absolute_difference_as_percent_of_the_mean_size": 1.3, "mean_absolute_difference_in_changes_between_members_as_percent_of_their_mean_size": 16.1}, "r²SCAN-D4 against ωB97M-V": {"on_each_member's_sign": {"agree": 3, "disagree": 0}, "on_each_pair's_order": {"agree": 3, "disagree": 0}, "mean_difference": -0.0433, "mean_absolute_difference_as_percent_of_the_mean_size": 2.4, "mean_absolute_difference_in_changes_between_members_as_percent_of_their_mean_size": 30.4}, "B2GP-PLYP-D3(BJ) against ωB97M-V": {"on_each_member's_sign": {"agree": 3, "disagree": 0}, "on_each_pair's_order": {"agree": 3, "disagree": 0}, "mean_difference": -0.0133, "mean_absolute_difference_as_percent_of_the_mean_size": 0.4, "mean_absolute_difference_in_changes_between_members_as_percent_of_their_mean_size": 4.5}}}, {"quantity": "the adiabatic ionisation energy, in eV", "methods_and_checks": ["Single points in PySCF, in a triple-zeta basis with diffuse functions (quadruple zeta for CCSD(T)), on ωB97X-D3(BJ) structures, with a shared spin–orbit shift and, unless the value is vertical, zero-point energy. A member may never have been made. Each ion has the lowest form that any start reached. Other isomers weren't searched for, and may lie lower. The check that follows covers only the members that are marked as within it. On 23 measured adiabatic ionisation energies of transition metals' compounds (small oxides, carbonyls, Cp compounds and three monofluorides), ωB97M-V is off by a mean of 0.22 eV (2.9%), which passes the limit of 5% that was set beforehand, as do its trends."], "members": [{"member": "Ir(MeCp)", "ωB97M-V": 6.18, "PBE0-D3(BJ)": 6.22, "r²SCAN-D4": 6.38, "B2GP-PLYP-D3(BJ)": 6.13, "CCSD(T)": 6.23}, {"member": "Ir(MeCp)(C2H4)", "ωB97M-V": 6.68, "PBE0-D3(BJ)": 6.65, "r²SCAN-D4": 6.64, "B2GP-PLYP-D3(BJ)": 6.72}, {"member": "Ir(MeCp)(C2H4)2", "ωB97M-V": 6.85, "PBE0-D3(BJ)": 6.83, "r²SCAN-D4": 6.78, "B2GP-PLYP-D3(BJ)": 6.92}], "agreement": {"margin": 0.05, "all methods": {"on_each_member's_sign": {"agree": 3, "disagree": 0}, "on_each_pair's_order": {"agree": 3, "disagree": 0}}, "PBE0-D3(BJ) against ωB97M-V": {"on_each_member's_sign": {"agree": 3, "disagree": 0}, "on_each_pair's_order": {"agree": 3, "disagree": 0}, "mean_difference": -0.00333, "mean_absolute_difference_as_percent_of_the_mean_size": 0.5, "mean_absolute_difference_in_changes_between_members_as_percent_of_their_mean_size": 10.4}, "r²SCAN-D4 against ωB97M-V": {"on_each_member's_sign": {"agree": 3, "disagree": 0}, "on_each_pair's_order": {"agree": 3, "disagree": 0}, "mean_difference": 0.03, "mean_absolute_difference_as_percent_of_the_mean_size": 1.6, "mean_absolute_difference_in_changes_between_members_as_percent_of_their_mean_size": 40.3}, "B2GP-PLYP-D3(BJ) against ωB97M-V": {"on_each_member's_sign": {"agree": 3, "disagree": 0}, "on_each_pair's_order": {"agree": 3, "disagree": 0}, "mean_difference": 0.02, "mean_absolute_difference_as_percent_of_the_mean_size": 0.8, "mean_absolute_difference_in_changes_between_members_as_percent_of_their_mean_size": 17.9}}}, {"quantity": "the adiabatic electron affinity, in eV", "methods_and_checks": ["Single points in PySCF, in a triple-zeta basis with diffuse functions (quadruple zeta for CCSD(T)), on ωB97X-D3(BJ) structures, with a shared spin–orbit shift and, unless the value is vertical, zero-point energy. A member may never have been made. Each ion has the lowest form that any start reached. Other isomers weren't searched for, and may lie lower. The check that follows covers only the members that are marked as within it. On 36 measured adiabatic electron affinities of transition metals' compounds (mostly oxides and carbonyls, with only two halides), ωB97M-V is off by a mean of 0.20 eV (9.8%), which passes the limit of 12% that was set beforehand, as do its trends."], "members": [{"member": "Ir(MeCp)", "ωB97M-V": 1.07, "PBE0-D3(BJ)": 1.08, "r²SCAN-D4": 1.17, "B2GP-PLYP-D3(BJ)": 1.11, "CCSD(T)": 1.23}, {"member": "Ir(MeCp)(C2H4)", "ωB97M-V": 0.82, "PBE0-D3(BJ)": 0.77, "r²SCAN-D4": 0.84, "B2GP-PLYP-D3(BJ)": 0.77}, {"member": "Ir(MeCp)(C2H4)2", "note": "In ωB97M-V the anion lies above the neutral and a free electron, so it's at best metastable.", "ωB97M-V": -0.64, "PBE0-D3(BJ)": -0.58, "r²SCAN-D4": -0.41, "B2GP-PLYP-D3(BJ)": -0.62}], "agreement": {"margin": 0.05, "all methods": {"on_each_member's_sign": {"agree": 3, "disagree": 0}, "on_each_pair's_order": {"agree": 3, "disagree": 0}}, "PBE0-D3(BJ) against ωB97M-V": {"on_each_member's_sign": {"agree": 3, "disagree": 0}, "on_each_pair's_order": {"agree": 3, "disagree": 0}, "mean_difference": 0.00667, "mean_absolute_difference_as_percent_of_the_mean_size": 4.7, "mean_absolute_difference_in_changes_between_members_as_percent_of_their_mean_size": 6.4}, "r²SCAN-D4 against ωB97M-V": {"on_each_member's_sign": {"agree": 3, "disagree": 0}, "on_each_pair's_order": {"agree": 3, "disagree": 0}, "mean_difference": 0.117, "mean_absolute_difference_as_percent_of_the_mean_size": 13.8, "mean_absolute_difference_in_changes_between_members_as_percent_of_their_mean_size": 12.3}, "B2GP-PLYP-D3(BJ) against ωB97M-V": {"on_each_member's_sign": {"agree": 3, "disagree": 0}, "on_each_pair's_order": {"agree": 3, "disagree": 0}, "mean_difference": 0.00333, "mean_absolute_difference_as_percent_of_the_mean_size": 4.3, "mean_absolute_difference_in_changes_between_members_as_percent_of_their_mean_size": 5.3}}}, {"quantity": "the peak of the total cross section for ionisation by electrons, in Å²", "methods_and_checks": ["The binary-encounter-Bethe (BEB) model, on PySCF's Hartree–Fock orbitals with its threshold moved to DFT's ionisation energy, or on G₀W₀'s levels from ωB97X-D3(BJ). Both have core potentials beyond Ne. On 1 measured peak cross section of a transition metal's compound, BEB on Hartree–Fock's levels is off by 0.30 Å² (2.0%), but that is too few to judge."], "members": [{"member": "Ir(MeCp)", "BEB on Hartree–Fock's levels": 20.1, "BEB on G₀W₀'s levels": 24.5}, {"member": "Ir(MeCp)(C2H4)", "BEB on Hartree–Fock's levels": 25.1, "BEB on G₀W₀'s levels": 29.7}, {"member": "Ir(MeCp)(C2H4)2", "BEB on Hartree–Fock's levels": 30.0, "BEB on G₀W₀'s levels": 35.5}], "agreement": {"BEB on G₀W₀'s levels against BEB on Hartree–Fock's levels": {"on_each_member's_sign": {"agree": 3, "disagree": 0}, "on_each_pair's_order": {"agree": 3, "disagree": 0}, "mean_difference": 4.83, "mean_absolute_difference_as_percent_of_the_mean_size": 19.3, "mean_absolute_difference_in_changes_between_members_as_percent_of_their_mean_size": 11.1}}}, {"quantity": "the mean static electronic polarisability, in Å³", "methods_and_checks": ["ωB97M-V without its VV10 term, in PySCF, with all electrons in x2c-TZVPPall and diffuse functions. The polarisability is the electronic part alone, from the dipole in small static fields. The check that follows covers only the members that are marked as within it. On 16 measured polarisabilities (of hydrides, halides, three metallocenes and OsO4), ωB97M-V is off by a mean of 0.31 Å³ (3.6%), which passes the limit of 6% that was set beforehand, as do its trends."], "members": [{"member": "Ir(MeCp)", "ωB97M-V": 18.1}, {"member": "Ir(MeCp)(C2H4)", "ωB97M-V": 18.7}, {"member": "Ir(MeCp)(C2H4)2", "ωB97M-V": 21.9}]}]}